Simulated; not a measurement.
{"formula": "FeBr2", "space_group": "C2/m", "property": "lattice thermal conductivity", "of": {"temperature_K": 300}, "method": {"name": "harmonic phonons by finite displacements in r²SCAN+U+rVV10", "program": "Our DFT code for the forces and phonopy 4.13 for the interpolation, with our own scripts for the force constants and sums", "known_error": "In our tests of r²SCAN, 11 of 136 crystals with a measured structure had an imaginary mode, and in 7 crystals whose lowest mode was at 20i to 73i cm⁻¹, VASP's lay within 9 cm⁻¹ of it."}, "notes": ["Wavevectors q are in the reciprocal axes of the conventional cell.", "The remaining notes are on the crystal's structure and ground state.", "In our tests on five chlorides and bromides, the gap in r²SCAN with a U was up to 1.5 eV too narrow.", "r²SCAN+U+rVV10 can choose the wrong magnetic order, or give one to a crystal that really has none.", "With a U, an order of the d orbitals can distort a crystal far more than it really does."], "caution": "Some of these results are doubtful; see the notes after them.", "structure": {"cell": {"a": 6.598, "b": 3.729, "c": 6.219, "beta": 90.11}, "sites": [["Fe", "2a", 0, 0, 0], ["Br", "4i", 0.3339, 0, 0.7597]], "relaxed_in": "r²SCAN+U+rVV10 (U = 2.5 eV on Fe)", "starting_structure": "a measured one from the Crystallography Open Database"}, "values": {"conductivity_W_per_m_K": null}, "ground_state": {"method": "r²SCAN+U+rVV10", "program": "our DFT code", "energy_above_hull_meV_per_atom": 0, "magnetic_order": "antiferromagnetic"}, "notes_on_the_results": {"notes": ["No conductivity was calculated, since the Boltzmann equation needs every phonon to be real.", "There are imaginary modes at 2 of the 6 wavevectors that were calculated. The lowest calculated mode is 148i cm⁻¹ at the zone-boundary point q = (1, 0, 0). It has 100% of its kinetic energy on Br, and moves the atoms mostly along b. Br moves furthest. So the crystal would distort at 0 K, unless zero-point motion prevents it. Heat can make such a structure stable, which harmonic phonons can't show.", "In a magnet with a gap, an imaginary mode of over half the spectrum's highest frequency may mean that the electrons' calculated state is itself unstable, or nearly so, to another order of charges or orbitals. Its size may then be far off, and it needn't show that the real crystal distorts.", "Its d or f orbitals are ordered, and how its modes split depends on which of their states the search found.", "The remaining notes are on the crystal's structure and ground state.", "The crystal's relaxation began in space group P-3m1 with 3 atoms in the primitive cell, and didn't keep that symmetry."]}, "run_times": {"this_property": ["Our DFT code, r²SCAN+U+rVV10 single point (6 atoms, 120 k-points, spin-polarised): 17 s on 4 vCPUs (AMD EPYC).", "Our DFT code, r²SCAN+U+rVV10 single point, 34 runs (spin-polarised): from 14 s (6 atoms, 120 k-points) to 39 s (12 atoms, 60 k-points) on 16 vCPUs (AMD EPYC), summing to 15 min.", "Our DFT code, PBEsol+U single point, 4 runs (6 atoms, spin-polarised): from 6 s (30 k-points, light settings) to 8 s (60 k-points) on 4 vCPUs (AMD EPYC), summing to 28 s.", "Our DFT code, PBEsol+U search for the lowest filling of the orbitals, 2 runs (6 atoms, 16 k-points, spin-polarised, light settings): 4 to 12 s each on 4 vCPUs (AMD EPYC).", "Our DFT code, PBEsol+U relaxation (6 atoms, 60 k-points, spin-polarised, 9 steps): 21 s on 4 vCPUs (AMD EPYC).", "Our DFT code, PBEsol+U relaxation (6 atoms, 240 k-points, spin-polarised, 2 steps): 9 s on 16 vCPUs (AMD EPYC).", "Our DFT code, PBEsol+U single point with band energies (6 atoms, 240 k-points, bands at 136 k-points, spin-polarised): 12 s on 16 vCPUs (AMD EPYC).", "Our DFT code, PBEsol+U single point with band energies (6 atoms, 240 k-points, bands at 33 k-points, spin-polarised): 16 s on 4 vCPUs (AMD EPYC).", "Our DFT code, PBEsol+U DFPT permittivity and Born charges with their ground state (6 atoms, 98 k-points, 128-point k-mesh for the field's response in a reduced basis, 576-point k-mesh for the sum of the electric susceptibility, spin-polarised): 1.9 min on 16 vCPUs (AMD EPYC).", "phonopy, phonon spectrum and thermal properties from given force constants (3 atoms): 1 s on 4 vCPUs (AMD EPYC).", "phonopy, phonon density of states from given force constants (3 atoms): 2 s on 4 vCPUs (AMD EPYC).", "Together these used 4.6 vCPU-hours."]}}